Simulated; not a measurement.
{"formula": "YSi2", "space_group": "P6/mmm", "property": "relaxed structure and ground state", "method": {"name": "r²SCAN+D4", "program": "dft", "in_general": "The crystal is relaxed with density functional theory in a plane-wave PAW code, using r²SCAN+D4, with spin. That is r²SCAN, a meta-GGA functional, with the D4 correction for dispersion forces. DFT starts from a learned potential's guess (PET-MAD or PET-OMat) where that lies near the starting structure, and from the starting structure too where the guess goes far. A few collinear magnetic orders are tried wherever a moment survives, and the relaxation keeps the starting symmetry unless such an order lowers it. All this is at 0 K, for perfectly ordered crystals, without zero-point energy, spin–orbit coupling or a Hubbard U. D4 adds an attraction between pairs of atoms, whose strength goes by their elements, their numbers of neighbours and their estimated charges, and a term for triples. For many elements the pairs' strength can change abruptly with the number of neighbours, which put steps of up to 40 meV per atom in the energies of their measured crystals as we scaled the cells. Such steps turned up with Be, Na, Mg, K, Ca, Cr, Mn, Fe, Co, Ni, Rb, Sr, Tc, Ru, Pd, In, Sn, Cs, Ba, Eu, Re, Os, Tl and Pb, though seldom with some of them. Smaller ones, of up to about 7 meV per atom, also turned up with some of the other elements, most often Mo and W.", "caveats": ["The real crystal lacks some of its Si. This is the ideal structure, with none missing."]}, "structure": {"cell": {"a": 4.053, "c": 3.982}, "sites": [["Y", "1a", 0, 0, 0], ["Si", "2d", "1/3", "2/3", 0.5]], "relaxed_in": "r²SCAN+D4", "starting_structure": "a calculated one from the Materials Project", "before_relaxation": {"space_group": "P6/mmm", "cell": {"a": 4.075, "c": 3.99}, "sites": [["Y", "1a", 0, 0, 0], ["Si", "2d", "1/3", "2/3", 0.5]]}}, "values": {"volume_Å3_per_atom": 18.89, "density_g_per_cm3": 4.25, "formation_energy_eV_per_atom": -0.572, "band_gap_eV": 0.0, "magnetic_order": "none"}, "notes_on_the_results": {"notes": ["Relaxed YSi₂: space group P6/mmm, 3 atoms in the primitive cell, 18.89 Å³ per atom, 4.25 g/cm³", "Neighbours: Y has 12 Si at 3.07 Å. Si has 3 Si at 2.34 Å and 6 Y at 3.07 Å. The shortest Y–Y distance is 3.98 Å.", "Formation energy: −0.572 eV per atom, from hcp Y (space group P6_3/mmc, ferromagnetic in r²SCAN+D4, unlike the real metal; the moments lower it by about 40 meV per atom) and Si (space group Fd-3m).", "Magnetism: no moments. No lower state came from starting with parallel or opposed spins.", "Band gap (r²SCAN+D4): none, so it is a metal. The density of states at the Fermi level, averaged over about 0.1 eV, is 0.61 per eV per atom."]}, "run_times": {"this_calculation": ["r²SCAN+D4 single point, 11 runs: from 3 s (3 atoms, 9×9×9 k-mesh, light settings) to 7 s (6 atoms, 500 k-points, spin-polarised, light settings) on 4 vCPUs (AMD EPYC), summing to 46 s.", "r²SCAN+D4 relaxation (3 atoms, 810 k-points, 4 steps): 5 s on 4 vCPUs (AMD EPYC).", "r²SCAN+D4 relaxation (3 atoms, 4,352 k-points, 5 steps): 4 s on 16 vCPUs (AMD EPYC).", "r²SCAN+D4 single point with band energies (3 atoms, 10×10×10 k-mesh, bands at 288 k-points): 5 s on 4 vCPUs (AMD EPYC).", "Together these used 4.8 vCPU-minutes."]}}